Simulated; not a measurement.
{"formula": "NaB3O5", "space_group": "P2_1/c", "property": "a structure, formation energy and energy above competing phases from up to four learned potentials", "method": {"name": "a look by learned potentials, starting from the crystal as relaxed in r²SCAN", "program": "UPET 0.3.1; MACE 0.3.16; ASE 3.30", "run_in": "the learned potential PET-MAD", "as_run": ["Learned potentials relaxed the crystal again, with its symmetry kept, so the structure and all values here come from their relaxations and not from DFT's. They give no moments and no gap. This is PET-MAD's structure."], "in_general": "Up to four learned potentials, and not DFT, relax the crystal, its elements and its likeliest competing phases: PET-MAD 1.6 and PET-OMATPES, which learned r²SCAN, and PET-OMat and MACE-MPA-0, which learned PBE. The first that suits it gives the values. None has dispersion or tells magnetic orders apart. For nine in ten dense, nonmagnetic crystals, volume was within 1% of r²SCAN's, and energy above competing phases within 25 meV per atom. ASE relaxes each structure, and our own scripts compare their energies. A gas is taken as a solid, with a fixed correction to r²SCAN's gas in the potentials that learned that functional."}, "notes": ["potential | learned from | space group | volume (Å³ per atom) | formation energy (eV per atom) | height above the lowest mixture (meV per atom)", "Fixed settings of the potentials' relaxations of a crystal and its competing phases, unless a run says otherwise: BFGS moves the atoms and the cell together, in steps of up to 0.15 Å, until the forces are under 0.003 eV/Å or ten energies in a row lie within 0.04 meV per atom. It stops after 300 steps, or fewer in a cell of over 20 atoms, and has then settled only if its energy moved by under 2 meV per atom in the last fifth of those steps."], "values": {"volume_in_a_learned_potential_at_its_own_relaxed_structure_in_Å³_per_atom": 11.01, "formation_energy_in_a_learned_potential_at_its_own_relaxed_structures_in_eV_per_atom": -2.568, "energy_above_competing_phases_in_a_learned_potential_at_its_own_relaxed_structures_in_meV_per_atom": 3}, "structure": {"cell": {"a": 8.921, "b": 11.084, "c": 12.066, "beta": 90.32}, "sites": [["Na", "4e", 0.0649, 0.1679, 0.212], ["Na", "4e", 0.3894, 0.0894, 0.0781], ["Na", "4e", 0.4082, 0.6305, 0.0624], ["B", "4e", 0.0138, 0.2213, 0.9168], ["B", "4e", 0.1444, 0.6033, 0.463], ["B", "4e", 0.2061, 0.6187, 0.6632], ["B", "4e", 0.2493, 0.1586, 0.4625], ["B", "4e", 0.2763, 0.1149, 0.6739], ["B", "4e", 0.2923, 0.5377, 0.8446], ["B", "4e", 0.3237, 0.5444, 0.3101], ["B", "4e", 0.3584, 0.1662, 0.8589], ["B", "4e", 0.3644, 0.7391, 0.7867], ["O", "4e", 0.0172, 0.6748, 0.4785], ["O", "4e", 0.0601, 0.6777, 0.674], ["O", "4e", 0.1141, 0.1887, 0.4013], ["O", "4e", 0.1745, 0.5752, 0.3561], ["O", "4e", 0.2242, 0.5185, 0.7445], ["O", "4e", 0.2214, 0.1616, 0.5798], ["O", "4e", 0.2273, 0.568, 0.5522], ["O", "4e", 0.3026, 0.5038, 0.1948], ["O", "4e", 0.3121, 0.0418, 0.4284], ["O", "4e", 0.302, 0.2003, 0.757], ["O", "4e", 0.3208, 0.7129, 0.6817], ["O", "4e", 0.3545, 0.6514, 0.8684], ["O", "4e", 0.3685, 0.2528, 0.443], ["O", "4e", 0.3979, 0.0489, 0.8777], ["O", "4e", 0.42, 0.6508, 0.3145]], "relaxed_in": "r²SCAN", "starting_structure": "a measured one from the Crystallography Open Database"}, "notes_on_the_results": {"notes": ["Learned potentials relaxed the crystal again, with its symmetry kept, so the structure and all values here come from their relaxations and not from DFT's. They give no moments and no gap. This is PET-MAD's structure.", "Relaxed NaB₃O₅: space group P2_1/c, 108 atoms in the primitive cell, 11.01 Å³ per atom, 2.27 g/cm³", "{\"group\": \"P2_1/c\", \"cell\": {\"a\": 8.929, \"b\": 11.06, \"c\": 12.043, \"beta\": 90.17}, \"sites\": [[\"Na\", \"4e\", 0.0664, 0.169, 0.2104], [\"Na\", \"4e\", 0.3906, 0.0881, 0.079], [\"Na\", \"4e\", 0.4104, 0.6304, 0.0626], [\"B\", \"4e\", 0.015, 0.2198, 0.9161], [\"B\", \"4e\", 0.1433, 0.6019, 0.4634], [\"B\", \"4e\", 0.2043, 0.6174, 0.6638], [\"B\", \"4e\", 0.2485, 0.1591, 0.4634], [\"B\", \"4e\", 0.2758, 0.1152, 0.6744], [\"B\", \"4e\", 0.2926, 0.5369, 0.8449], [\"B\", \"4e\", 0.3238, 0.545, 0.3097], [\"B\", \"4e\", 0.3585, 0.1655, 0.8595], [\"B\", \"4e\", 0.3642, 0.7381, 0.7863], [\"O\", \"4e\", 0.0158, 0.6727, 0.4793], [\"O\", \"4e\", 0.0581, 0.6758, 0.6748], [\"O\", \"4e\", 0.1143, 0.1894, 0.4011], [\"O\", \"4e\", 0.1747, 0.5752, 0.3561], [\"O\", \"4e\", 0.2239, 0.5173, 0.7453], [\"O\", \"4e\", 0.2192, 0.1623, 0.5808], [\"O\", \"4e\", 0.2258, 0.5665, 0.5527], [\"O\", \"4e\", 0.3027, 0.5038, 0.1946], [\"O\", \"4e\", 0.3118, 0.0423, 0.4295], [\"O\", \"4e\", 0.3029, 0.2002, 0.7576], [\"O\", \"4e\", 0.3183, 0.7124, 0.6816], [\"O\", \"4e\", 0.3562, 0.6503, 0.8681], [\"O\", \"4e\", 0.3675, 0.2541, 0.4443], [\"O\", \"4e\", 0.3986, 0.0481, 0.8777], [\"O\", \"4e\", 0.4202, 0.6514, 0.3134]]}", "Neighbours: Na1 has 7 O at 2.35 to 2.79 Å. Na2 has 6 O at 2.24 to 2.76 Å [1 more O at 3.16 Å]. Na3 has 6 O at 2.33 to 2.67 Å [1 more O at 3.03 Å]. B1, B2, B5, B6, B8 and B9 have 3 O at 1.34 to 1.40 Å. B3, B4 and B7 have 4 O at 1.44 to 1.51 Å. O1, O2, O3, O4, O7, O8, O11 and O12 have 2 B at 1.35 to 1.48 Å (119 to 130° apart) and 1 Na at 2.28 to 2.52 Å. O5, O9 and O14 have 2 B at 1.35 to 1.49 Å (117 to 137° apart) and 2 Na at 2.47 to 2.76 Å. O6 and O10 have 2 B at 1.34 to 1.44 Å (121 to 138° apart) and 1 Na at 2.62 to 2.79 Å. O13 has 2 B at 1.36 and 1.51 Å (122° apart) and 2 Na at 2.39 and 2.41 Å. O15 has 2 B at 1.36 and 1.46 Å (120° apart) and 1 Na at 2.24 Å. The shortest Na–B distance is 2.79 Å and Na–Na 3.36 Å.", "PET-MAD | r²SCAN | P2_1/c | 11.01 | −2.568 | 3", "PET-OMATPES | r²SCAN | P2_1/c | 11.00 | −2.540 | 5", "PET-OMat | PBE | P2_1/c | 11.58 | −2.396 | 0", "MACE-MPA-0 | PBE | P2_1/c | 11.74 | −2.360 | −3", "Each potential's energies are on its own scale. It relaxed the elements too, and the listed phases that were likeliest to compete: 5 compounds of other formulas. In PET-MAD the energy above these competing phases is 3 meV per atom, which is the height above the mixture.", "In each potential, the lowest mixture is 51% Na₂B₈O₁₃ (from the Materials Project, space group P2_1/c) and 49% Na₃B₇O₁₂ (from the Materials Project, space group P-1), by atoms.", "Relaxing the crystal took 25 steps in PET-MAD, 29 steps in PET-OMATPES (from PET-MAD's result), 53 steps in PET-OMat and 55 steps in MACE-MPA-0."]}, "run_times": {"this_calculation": ["The learned potentials MACE-MPA-0, PET-MAD, PET-OMat and PET-OMATPES, relaxation in each, 10 runs: from 16 s (1 atom) to 7.0 min (92 atoms) on 4 vCPUs (AMD EPYC), summing to 32 min.", "The learned potentials MACE-MPA-0, PET-MAD, PET-OMat and PET-OMATPES, relaxation in each (166 atoms): 5.0 min on 16 vCPUs (AMD EPYC).", "Together these used 3.5 vCPU-hours."]}}